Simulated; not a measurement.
{"formula": "Ag3AsS3", "space_group": "R3c", "property": "orbital make-up of the electronic states", "method": {"name": "r²SCAN, with Löwdin's projections of the states", "program": "our DFT code", "known_error": "In our tests on 61 crystals, our DFT code and VASP agreed within 0.05 eV on a centre and 1 point on a share nine times in ten, but another choice of orbitals often changes a share by 10 to 60% of itself, and typically moves a centre by 0.1 eV, or by 0.3 for an early metal's d and 0.7 for a metal's p."}, "notes": ["Our DFT code projects the states on free atoms' orbitals, made orthogonal by Löwdin's method, and our own script averages over energy, so counts and shares are approximate.", "A shell's centre is the mean energy of the middle 80% of its filled states, over all its element's atoms, and its marks are the means around their 10% and 90% points. Its count includes its share of the bonds, so a formally empty shell has one too.", "Energies are from the valence-band top, and states are counted down to −12 eV, or −17 for As 4s, As 4p and S 3p. A shell may have gaps between its marks, so its centre is a mean and needn't be a level. Weight in a distant band can pull a mark far out, and the centre too.", "The shares of the highest filled and the lowest empty state are means over any states that are degenerate with them. Those within 0.3 eV can differ, since a flatter band nearby can outweigh that state.", "The rest of the states lies in shells that aren't named, such as most elements' outer s, or in no orbital, as between the atoms. At the lowest empty state it is so large that the named shells are a poor description. Most metals' empty p shells aren't projected on, so their neighbours' counts and shares take in part of that weight.", "The remaining notes are on the crystal's structure and ground state.", "r²SCAN puts Cu's and Ag's filled d levels too high, so such a compound's gap is typically 0.6 to 1.1 eV too narrow, and can close."], "structure": {"cell": {"a": 10.733, "c": 9.14}, "sites": [["Ag", "18b", 0.0373, 0.4128, 0], ["As", "6a", 0, 0, 0.1171], ["S", "18b", 0.2155, 0.0997, 0.9974]], "relaxed_in": "r²SCAN", "starting_structure": "a measured one from the Crystallography Open Database"}, "values": {"filled_shells": {"Ag 4d": {"electrons_per_atom": 9.8, "centre_eV": -3.92, "lower_mark_eV": -5.3, "upper_mark_eV": -2.4}, "As 4s": {"electrons_per_atom": 1.8, "centre_eV": -11.12, "lower_mark_eV": -15.4, "upper_mark_eV": -3.1}, "As 4p": {"electrons_per_atom": 2.8, "centre_eV": null, "lower_mark_eV": null, "upper_mark_eV": -1.7}, "S 3p": {"electrons_per_atom": 4.7, "centre_eV": -3.72, "lower_mark_eV": -6.5, "upper_mark_eV": -1.2}}, "shares_within_0.3_eV_of_the_valence_band_top_percent": {"S 3p": 62, "Ag 4d": 22, "As 4p": 3, "As 4s": 1, "the rest": 12}, "shares_within_0.3_eV_of_the_conduction_band_bottom_percent": {"As 4p": 28, "S 3p": 25, "Ag 4d": 4, "As 4s": 4, "the rest": 38}, "shares_of_the_highest_filled_state_percent": {"S 3p": 62, "Ag 4d": 21, "As 4p": 3, "As 4s": 1, "the rest": 13}, "shares_of_the_lowest_empty_state_percent": {"As 4p": 29, "S 3p": 23, "Ag 4d": 5, "As 4s": 3, "the rest": 40}}, "ground_state": {"method": "r²SCAN", "program": "our DFT code", "energy_above_hull_meV_per_atom": 0, "magnetic_order": "none"}, "notes_on_the_results": {"notes": ["Part of As 4p lies far down, among the s bands, which pull its lower mark down to −12.4 eV, and can pull its centre too, which comes out at −5.15 eV, so neither is given as a value."]}, "run_times": {"this_property": ["Our DFT code, r²SCAN single point with density of states (14 atoms, 4×4×4 k-mesh, 9×9×9 k-mesh for the density of states): 37 s on 16 vCPUs (Intel Xeon)."]}}